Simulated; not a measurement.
{"formula": "Sr2O(SO4)", "space_group": "C2/m", "property": "band gap under pressure", "method": {"name": "r²SCAN, from cells of slightly less and more volume with the shape and atoms relaxed, at 0 K", "program": "dft", "known_error": "In our tests of r²SCAN on nine mostly stiff crystals without moments, the gap's dE/d ln V was on average 1.0 eV from the measured one and its dE/dP 7 meV per GPa, though a soft crystal's error per GPa can be many times that."}, "notes": ["The remaining notes are on the crystal's structure and ground state.", "The gap in r²SCAN is typically 20 to 30% too narrow, by our tests."], "caution": "Some of these results are doubtful; see the notes after them.", "structure": {"cell": {"a": 13.262, "b": 5.665, "c": 7.158, "beta": 113.62}, "sites": [["Sr", "4i", 0.0098, 0, 0.2553], ["Sr", "4i", 0.3497, 0, 0.8869], ["S", "4i", 0.3257, 0, 0.3553], ["O", "4g", 0, 0.2486, 0], ["O", "4i", 0.2126, 0, 0.3468], ["O", "4i", 0.4055, 0, 0.5693], ["O", "8j", 0.1593, 0.2858, 0.7534]], "relaxed_in": "r²SCAN", "starting_structure": "a calculated one from the Open Quantum Materials Database"}, "values": {"gap_slope_with_pressure_meV_per_GPa": 13.6, "gap_slope_with_log_volume_eV": -0.56, "least_direct_gap_slope_with_log_volume_eV": -0.69, "hydrostatic_bulk_modulus_GPa": 41.1}, "ground_state": {"method": "r²SCAN", "program": "dft", "energy_above_hull_meV_per_atom": 78, "band_gap_eV": 3.56, "magnetic_order": "none"}, "notes_on_the_results": {"notes": ["With 2% less and more volume (steps of 0.02 in ln V), and the shape and atoms relaxed, the pressure changes by +0.87 and −0.78 GPa, which is a bulk modulus of 41.1 GPa. Each 1% of volume changes a by 0.21%, b by 0.30% and c by 0.40%, and the angles too.", "The r²SCAN gap changes by +13 meV when squeezed and by −9 meV when stretched, so dE/d ln V is −0.56 eV and dE/dP is 13.6 meV per GPa.", "The least direct gap changes by +16 meV when squeezed and by −12 meV when stretched, so its dE/d ln V is −0.69 eV and its dE/dP is 16.9 meV per GPa.", "In this method a strain lowers the structure's energy, so it is mechanically unstable, and these results are for it with its symmetry kept.", "A slope of under 1 eV in the volume is within the method's error, so even its sign is unsure."]}, "run_times": {"this_property": ["r²SCAN relaxation in a fixed cell, 7 runs (16 atoms, 200 k-points): from 12 s (2 steps) to 26 s (7 steps) on 16 vCPUs (AMD EPYC), summing to 2.2 min.", "r²SCAN single point with band energies, 3 runs (16 atoms, 48 k-points, bands at 52 k-points): 7 to 8 s each on 16 vCPUs (AMD EPYC), summing to 23 s.", "Together these used 42 vCPU-minutes."]}}